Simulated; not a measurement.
{"formula": "Y2Zr4In3N3", "space_group": "C2/c", "property": "plasma frequency and Fermi velocity", "method": {"name": "r²SCAN", "program": "The DFT code and BoltzTraP2 26.3.1", "known_error": "In our tests on 28 metals, its plasma frequencies missed the measured ones by 13% in the median and were mostly too high, most of all in the magnets Fe and FeSn, at 1.7 and 2.6 times the measured."}, "notes": ["BoltzTraP2 interpolated the bands from 2736 irreducible k-points. The sums over the Fermi surface are at 300 K, without spin–orbit coupling. The plasma frequency is Drude's, unscreened. All electrons are taken to have one mean free path λ, which isn't calculated. Correlations that make electrons heavier are left out."], "structure": {"cell": {"a": 10.209, "b": 5.893, "c": 15.198, "beta": 102.98}, "sites": [["Y", "8f", 0.048, 0.0809, 0.9029], ["Zr", "8f", 0.1087, 0.4102, 0.077], ["Zr", "8f", 0.2276, 0.4196, 0.4229], ["In", "4e", 0, 0.5033, 0.25], ["In", "8f", 0.2073, 0.1236, 0.251], ["N", "4c", 0.25, 0.25, 0], ["N", "8f", 0.0847, 0.2539, 0.5]], "relaxed_in": "r²SCAN", "starting_structure": "a calculated one from the Open Quantum Materials Database"}, "values": {"plasma_frequency_eV": 2.71, "rms_fermi_velocity_1e5_m_per_s": 4.07, "resistivity_times_mean_free_path_1e-16_ohm_m2": 29.0, "lowest_plasma_frequency_eV": 1.47, "highest_plasma_frequency_eV": 3.33, "resistivity_times_mean_free_path_along_best_axis_1e-16_ohm_m2": 20.0, "resistivity_times_mean_free_path_along_worst_axis_1e-16_ohm_m2": 79.4}, "ground_state": {"method": "r²SCAN", "program": "dft", "energy_above_hull_meV_per_atom": 23, "magnetic_order": "none"}, "notes_on_the_results": {"notes": ["The plasma frequency is 3.33 eV at 2° from a, 2.96 along b and 1.47 at 2° from the normal to the ab plane, with a root mean square of 2.71. On their own k-mesh, these sums have 0.31 states per eV and atom at the Fermi level.", "The resistivity times λ is 20.0 × 10⁻¹⁶ Ω m² at 2° from a, 24.5 along b and 79.4 at 2° from the normal to the ab plane, with a harmonic mean of 29.0."]}, "run_times": {"this_property": ["r²SCAN single point with band energies, 11 runs (24 atoms, 120 k-points): from 29 s (bands at 57 k-points) to 3.8 min (bands at 1,025 k-points) on 16 vCPUs, summing to 18 min.", "BoltzTraP2, band interpolation and Boltzmann transport, 5 runs (24 atoms, 8 bands): from 2 s (57 irreducible k-points) to 52 s (2,736 irreducible k-points) on 4 vCPUs (Intel Xeon), summing to 66 s.", "Together these used 5.0 vCPU-hours."]}}